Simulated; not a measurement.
{"formula": "CsK2LiBr4", "space_group": "Cmcm", "property": "spin–orbit splittings at the band edges", "method": {"name": "r²SCAN with spin–orbit coupling", "program": "dft", "known_error": "In our tests on 11 semiconductors with no atom heavier than tellurium, r²SCAN's split-off energies were typically 5% under the measured ones (in Carrier and Wei, arXiv:cond-mat/0403409), while its gaps are usually too narrow, and its spin splittings have had only one test against measurement (Sakano et al., arXiv:1205.3005)."}, "notes": ["The bands, and so the gap, were made self-consistent with spin–orbit coupling, with no atom moved.", "The crystal has an inversion, which with time reversal keeps every level twofold, so no band's spins are split.", "The remaining notes are on the crystal's structure and ground state.", "The gap of a halide in r²SCAN+rVV10 is typically 25 to 35% too narrow, by our tests."], "structure": {"cell": {"a": 4.541, "b": 15.646, "c": 15.768}, "sites": [["Cs", "4c", 0, 0.1025, 0.25], ["K", "8f", 0, 0.3664, 0.0495], ["Li", "4c", 0, 0.8327, 0.25], ["Br", "4a", 0, 0, 0], ["Br", "4c", 0, 0.4178, 0.25], ["Br", "8f", 0, 0.2638, 0.6252]], "relaxed_in": "r²SCAN+rVV10", "starting_structure": "a calculated one from the Alexandria database"}, "values": {"r²SCAN_gap_without_the_coupling_eV": 5.07, "r²SCAN_gap_with_the_coupling_eV": 4.94, "valence_top_at": "Γ", "conduction_bottom_at": "Γ", "valence_spin_splitting_meV": 0, "valence_spin_splitting_coefficient_α_eV_Å": 0, "conduction_spin_splitting_meV": 0, "conduction_spin_splitting_coefficient_α_eV_Å": 0}, "ground_state": {"method": "r²SCAN+rVV10", "program": "dft", "energy_above_hull_meV_per_atom": 15, "magnetic_order": "none"}, "notes_on_the_results": {"notes": ["Without the coupling, neither edge is a threefold level that lies clear of the other bands, so no split-off energy is given."]}, "run_times": {"this_property": ["r²SCAN single point, 2 runs (16 atoms): 10 s (20 k-points) and 19 s (80 k-points) on 4 vCPUs (AMD EPYC).", "r²SCAN single point with band energies (16 atoms, 20 k-points, bands at 28 k-points): 10 s on 16 vCPUs (Intel Xeon).", "r²SCAN single point with band energies (16 atoms, 20 k-points, bands at 4 k-points): 12 s on 4 vCPUs (AMD EPYC).", "r²SCAN+SOC single point with band energies (16 atoms, 20 k-points, with a search for the band edges over many further k-points): 12 s on 16 vCPUs (AMD EPYC).", "Together these used 8.6 vCPU-minutes."]}}